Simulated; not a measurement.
{"formula": "Ce2PrPm3N6", "space_group": "C2/m", "property": "band gap", "method": {"name": "HSE06, without phonons or spin–orbit coupling", "program": "our DFT code", "known_error": "In our tests HSE06 left no gap in two magnets that are measured to have one of about 1 eV or more."}, "notes": ["The calculation keeps the crystal's symmetry, so it could miss a gap that needs orbitals or charges to order, or atoms to pair.", "The remaining notes are on the crystal's structure and ground state.", "Pr and Pm are calculated as trivalent, with their 4f electrons held in the core, so those moments and levels are left out. Their PAW files are pslibrary's, regenerated with an added f projector that was set by agreement with VASP.", "r²SCAN leaves the 4f electron of trivalent Ce at the Fermi level, which can make an insulator a metal. A partly filled 4f shell has several states in r²SCAN, and a calculation can end in one that is up to 0.1 eV per atom above the lowest.", "r²SCAN can give a metal moments that are too large, or that the real one lacks, and can choose the wrong order."], "caution": "The crystal's structure or ground state is in some doubt; see the notes after the results.", "values": {"band_gap_eV": 0.0, "sizes_of_the_largest_moments_within_atomic_spheres_μB": {"Ce": 0.74}}, "structure": {"cell": {"a": 6.252, "b": 10.828, "c": 6.252, "beta": 109.49}, "sites": [["Ce", "4g", 0, 0.3333, 0], ["Pr", "2a", 0, 0, 0], ["Pm", "2d", 0, 0.5, 0.5], ["Pm", "4h", 0, 0.1672, 0.5], ["N", "4i", 0.2615, 0, 0.7539], ["N", "8j", 0.2464, 0.3282, 0.7544]], "relaxed_in": "r²SCAN", "starting_structure": "a calculated one from the Alexandria database"}, "ground_state": {"method": "r²SCAN", "program": "our DFT code", "energy_above_hull_meV_per_atom": 0, "band_gap_eV": 0.0, "magnetic_order_without_the_4f_moments_of_Pr_and_Pm": "antiferromagnetic", "kind_of_order_is_decided_in_this_method": false}, "notes_on_the_results": {"notes": ["The remaining notes are on the crystal's structure and ground state.", "The magnetic order is undecided, since the lowest states are too close to rank with confidence."]}, "run_times": {"this_property": ["Our DFT code, HSE06 single point with band energies, 2 runs (24 atoms, 45 k-points, bands at 12 k-points, spin-polarised): 29 to 75 min each on 32 vCPUs.", "Our DFT code, PBEsol+U single point, 2 runs (24 atoms, 9 k-points, spin-polarised): 66 s to 9.8 min each on 4 vCPUs (Intel Xeon).", "Our DFT code, PBEsol+U search for the lowest filling of the orbitals (24 atoms, 9 k-points, spin-polarised, light settings): 9.9 min on 4 vCPUs (Intel Xeon).", "Together these used 57 vCPU-hours."]}}